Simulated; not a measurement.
{"formula": "Tl2Pb2Ge2O7", "space_group": "P-3m1", "property": "refractive index and optical absorption", "method": {"name": "r²SCAN by independent particles, moved to HSE06's gap, without excitons, local fields, phonons or spin–orbit coupling", "program": "dft", "known_error": "In our tests on 54 crystals with direct gaps over 1.2 eV, it missed the refractive index measured below the gap by 3% on average, while Abbe numbers were about a quarter too high, and absorption near the edge was often only half the measured."}, "notes": ["If p, d or f levels of Tl and Pb form a band edge, spin–orbit coupling mixes them, which can brighten a weak or forbidden transition, though not one that parity forbids, and can shrink the spread between polarisations.", "The onsets share the error of HSE06's gap. In our tests on 150 semiconductors to which it gave 1 to 4 eV, HSE06 missed the measured gap by 0.3 eV on average, and was up to about 1 eV too narrow in ionic ones.", "Coordinates of k are in the reciprocal axes of the conventional cell.", "The remaining notes are on the crystal's structure and ground state.", "The gap in r²SCAN is typically 20 to 30% too narrow, by our tests."], "caution": "Some of these results are doubtful; see the notes after them.", "values": {"refractive_index_at_long_wavelengths": 2.09, "electronic_permittivity": 4.37, "refractive_index_at_589_nm": 2.17, "refractive_index_at_589_nm_by_polarisation": {"across c": 2.17, "along c": 2.16}, "birefringence_at_long_wavelengths": 0.012, "birefringence_at_589_nm": 0.015, "abbe_number": 19, "onset_of_direct_absorption_at_1_per_μm_eV": 4.0, "onset_above_band_gap_eV": 0.48, "onset_of_direct_absorption_at_10_per_μm_eV": 4.44, "direct_absorption_at_589_nm_per_μm": 0, "efficiency_of_an_ideal_solar_cell_0.5_μm_thick_by_direct_absorption_percent": 0.2}, "structure": {"cell": {"a": 5.865, "c": 7.96}, "sites": [["Tl", "2d", "1/3", "2/3", 0.4165], ["Pb", "2d", "1/3", "2/3", 0.8827], ["Ge", "2c", 0, 0, 0.2235], ["O", "1a", 0, 0, 0], ["O", "6i", 0.1638, 0.8362, 0.71]], "relaxed_in": "r²SCAN", "starting_structure": "a calculated one, made by putting other elements into a structure from the Materials Project or the Crystallography Open Database and relaxing it with the learned potential PET-OMat"}, "ground_state": {"method": "r²SCAN", "program": "dft", "energy_above_hull_meV_per_atom": 17, "magnetic_order": "none"}, "notes_on_the_results": {"notes": ["Every transition is moved up by 0.58 eV, which makes the least direct gap 3.59 eV, as in HSE06. The band gap in HSE06 is 3.53 eV, and without phonons nothing is absorbed between the two.", "The transition across r²SCAN's least direct gap, at a point near k = (0.32, 0.32, 0), is weak: its Kane energy 2|p|²/m is 0.02 eV, as a mean over polarisations (0.03 across c and 0.00 along c). That is summed over the 2 transitions within about 0.03 eV of the lowest. The first transition at that point whose mean Kane energy is 1 eV or more lies 0.65 eV higher.", "Direct absorption that is under 1 per μm, but can still matter in a thick piece, begins at the least direct gap of 3.59 eV.", "Some polarisation reaches 1 per μm at 3.93 eV, and at 4.23 eV all of them do, a spread of 0.31 eV. By axis, it is first reached at 3.93 eV across c and 4.23 eV along c.", "Up to 11 eV, the mean ε₂, smoothed by 0.1 eV, has peaks of 7.1 at 5.6 eV, 5.4 at 7.4 eV and 4.2 at 9.0 eV.", "Spin–orbit coupling, which is left out, narrows the least direct gap by 0.07 eV, and may move the onsets by as much.", "The remaining notes are on the crystal's structure and ground state.", "The crystal's relaxation began in space group P-3 with 13 atoms in the primitive cell, and ended within 0.03 Å of the higher symmetry of space group P-3m1."]}, "run_times": {"this_property": ["HSE06 single point with band energies (13 atoms, 48 k-points, bands at 3 k-points): 18 s on 16 vCPUs (Intel Xeon).", "r²SCAN single point with independent-particle optics (13 atoms, 81 k-points, 110 bands, k·p interpolation between the k-points): 55 s on 4 vCPUs (Intel Xeon).", "r²SCAN single point with independent-particle optics (13 atoms, 81 k-points, 1 k-point for the optics, 24 empty bands): 15 s on 4 vCPUs (Intel Xeon).", "Together these used 9.5 vCPU-minutes."]}}